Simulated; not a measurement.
{"material": "amorphous Ge₁₈Sn₁₀Se₇₂", "family": "selector and phase-change alloys", "design": {"base": "Se", "second": "Sn", "second_percent": 10, "third": "Ge", "third_percent": 18, "fourth": null, "fourth_percent": 0}, "nominal_atomic_percent": {"Ge": 18.0, "Se": 72.0, "Sn": 10.0}, "method": "One cell of this glass, which learned potentials quenched from the melt and DFT then relaxed. One cell's values scatter about the glass's. The melts were cooled under a load, which was chosen to bring six trial glasses near their measured densities. So fast a quench leaves more disorder than a real glass has, and the composition may really crystallise or unmix. VASP then calculated the cells in r²SCAN+rVV10 at one k-point, without spin. A cell counts as relaxed if no force is over 0.15 eV/Å. A learned potential proposes how the ions follow a strain or a field, and directions in which it slides are pinned. That can leave one cell's modulus a fifth too high. The moduli are Voigt's averages, an upper bound. Neighbours are counted within 0.4 Å of the sum of their covalent radii but not across four-membered rings, and their means are over the atoms. The mean bond length averages each kind of bond's median. The formation energy is from the elements' crystals and molecules, whose runs had their own cutoff and k-meshes, with no correction. The electrons' responses are plain r²SCAN's. The spectrum is of independent electrons on a finer mesh, with the empty bands raised by HSE06's shift. Tauc's line is fitted where α is 100,000 to 400,000 per cm. The index is at 1550 nm, from that spectrum alone. The index leaves out the defects' absorption, below the Tauc gap or under 0.25 eV in r²SCAN. A nearly gapless cell's index can be a fifth from the others'.", "check_against_measurements": {"summary": "Against measurements on chalcogenide films and glasses, this method's mean error, and its root-mean-square error in a change, were: density 3% low and 4% (32 cases, and 1 with no value); Young's modulus 14% low and 20% (32 cases); index 7% high and 11% (18 cases); dielectric constant κ 4% high and 24% (8 cases, and 2 with no value); Tauc gap 22% low and 29% (27 cases). Over amorphous materials of all sorts, they were 1% high and 2% for 50 bond lengths, and 1% high and 13% for 53 coordination numbers. Between like materials the Tauc gap did no better than predicting no change. There were too few cases to judge dielectric constant κ. No formation energy or thermal conductivity was compared.", "properties": {"density": {"bar": "met", "least_change_taken_as_resolved": "10%"}, "Young's modulus": {"bar": "missed, with an error in a change of 20%, against a bar of 13% and 44% for predicting no change", "least_change_taken_as_resolved": "22%"}, "refractive index": {"bar": "missed, with an error in a change of 11%, against a bar of 3.5% and 22% for predicting no change", "least_change_taken_as_resolved": "13%"}, "mean bond length": {"bar": "missed, with an error in a change of 2.7% among films, against a bar of 2% and 22% for predicting no change", "least_change_taken_as_resolved": "4%"}, "mean coordination number": {"bar": "missed, with an error in a change of 13% (15% among films), against a bar of 10% and 69% for predicting no change", "least_change_taken_as_resolved": "17%"}}, "failed": {"Tauc gap, between like materials": "an error in a change of 29%, against a bar of 9% and 24% for predicting no change"}}, "atoms_in_the_cell": {"Ge": 18, "Se": 72, "Sn": 10}, "density_g_per_cm3": 4.542, "youngs_modulus_gpa": 17.91, "mean_coordination": 2.54, "mean_bond_length_angstrom": 2.443, "formation_energy_ev_per_atom": -0.18, "static_dielectric_constant": 11.71, "refractive_index": 2.752, "tauc_gap_ev": 1.338, "bulk_modulus_gpa": 15.298, "shear_modulus_gpa": 6.863, "electronic_dielectric_constant": 7.388, "hse06_gap_between_levels_at_gamma_ev": 1.172, "failures": [], "structure_from_the_learned_potential": {"cubic_cell_side_angstrom": 14.455, "positions_angstrom": {"Ge": [[4.925, 5.603, 12.577], [4.522, 12.181, 10.664], [11.144, 6.9, 12.232], [13.3, 10.472, 6.455], [12.541, 3.702, 8.01], [11.124, 9.395, 3.532], [11.773, 3.7, 13.862], [1.38, 12.164, 12.454], [8.658, 6.957, 3.482], [2.198, 8.174, 2.871], [4.652, 8.007, 0.464], [12.656, 7.247, 8.851], [7.072, 10.838, 8.25], [11.722, 6.672, 1.23], [1.592, 1.035, 4.002], [14.272, 10.849, 2.535], [3.361, 1.103, 7.187], [6.433, 4.584, 5.141]], "Se": [[13.826, 0.243, 3.707], [13.161, 5.805, 7.018], [13.793, 4.376, 3.685], [12.477, 7.436, 3.374], [0.828, 12.783, 1.476], [5.867, 1.843, 1.833], [4.974, 2.347, 8.349], [8.441, 13.157, 4.047], [8.521, 12.061, 0.533], [3.517, 10.218, 3.008], [2.945, 13.584, 4.343], [2.432, 3.652, 11.617], [2.416, 11.738, 0.107], [4.711, 0.245, 5.406], [8.293, 14.052, 1.896], [11.204, 0.144, 9.312], [13.233, 6.61, 11.076], [10.545, 13.36, 5.108], [12.026, 2.387, 6.06], [9.83, 5.407, 2.013], [7.533, 10.443, 6.012], [9.476, 7.978, 10.923], [4.662, 8.365, 5.677], [13.351, 5.314, 0.145], [14.102, 9.123, 8.418], [12.817, 12.324, 7.82], [0.797, 2.017, 0.59], [6.696, 3.288, 0.271], [9.242, 6.829, 5.739], [3.343, 6.48, 1.728], [5.54, 9.622, 1.947], [10.527, 4.233, 9.116], [4.225, 0.483, 0.82], [11.153, 9.681, 5.89], [7.931, 2.747, 4.78], [2.27, 2.638, 2.325], [6.23, 11.07, 11.903], [8.9, 9.193, 2.737], [7.455, 0.652, 10.536], [5.429, 13.78, 13.648], [4.127, 14.333, 11.692], [4.367, 3.395, 13.252], [13.512, 11.527, 12.466], [8.611, 1.906, 12.122], [14.319, 2.779, 9.166], [0.962, 14.445, 12.019], [13.086, 13.913, 12.471], [10.433, 8.219, 8.749], [9.109, 11.859, 9.018], [11.228, 8.381, 14.113], [2.274, 5.768, 8.227], [5.285, 12.438, 8.43], [0.537, 10.998, 4.855], [6.654, 8.739, 9.224], [12.898, 2.56, 12.127], [1.604, 2.357, 6.02], [6.557, 5.979, 3.213], [6.48, 5.345, 7.357], [0.453, 8.875, 1.395], [9.886, 12.507, 13.146], [6.452, 6.787, 13.96], [2.244, 14.104, 8.581], [2.802, 6.705, 12.384], [9.969, 4.91, 12.875], [2.446, 11.003, 10.665], [3.503, 8.874, 13.053], [11.035, 2.208, 1.107], [1.263, 7.167, 4.796], [11.943, 11.203, 2.253], [7.878, 1.721, 6.932], [5.964, 5.392, 10.478], [4.154, 4.057, 4.76]], "Sn": [[13.323, 2.343, 2.261], [6.913, 7.912, 6.769], [3.402, 6.211, 5.976], [10.74, 2.253, 10.717], [3.828, 4.275, 9.573], [10.24, 0.715, 6.954], [11.298, 4.938, 4.619], [8.128, 12.705, 11.235], [11.969, 10.664, 9.767], [14.371, 0.616, 7.502]]}}, "structure_relaxed_by_dft": {"cubic_cell_side_angstrom": 14.408, "positions_angstrom": {"Ge": [[4.882, 5.44, 12.589], [4.586, 12.227, 10.75], [11.132, 6.9, 12.128], [13.298, 10.48, 6.468], [12.464, 3.648, 7.89], [11.075, 9.433, 3.526], [11.773, 3.712, 13.82], [1.471, 12.131, 12.374], [8.6, 7.008, 3.493], [2.256, 8.148, 2.87], [4.685, 7.937, 0.391], [12.587, 7.192, 8.731], [7.099, 10.818, 8.346], [11.656, 6.706, 1.195], [1.597, 1.082, 3.841], [14.248, 10.857, 2.531], [3.265, 1.058, 7.082], [6.433, 4.582, 5.132]], "Se": [[13.794, 0.201, 3.625], [13.097, 5.759, 6.888], [13.689, 4.317, 3.675], [12.396, 7.461, 3.351], [0.942, 12.726, 1.44], [5.592, 1.856, 2.202], [4.765, 2.272, 8.418], [8.485, 13.075, 4.118], [8.441, 12.272, 0.561], [3.586, 10.2, 2.891], [3.037, 13.604, 4.156], [2.152, 3.845, 11.615], [2.439, 11.523, 0.056], [4.735, 0.292, 5.349], [8.287, 14.14, 2.048], [11.133, 0.163, 9.349], [13.201, 6.584, 10.952], [10.553, 13.325, 5.249], [11.853, 2.349, 5.96], [9.693, 5.516, 1.912], [7.519, 10.489, 6.083], [9.407, 7.867, 10.814], [4.631, 8.366, 5.632], [13.328, 5.336, 0.181], [14.119, 9.02, 8.352], [12.869, 12.259, 7.95], [0.648, 2.0, 0.473], [6.422, 2.886, 0.366], [9.195, 6.861, 5.755], [3.314, 6.453, 1.66], [5.607, 9.516, 1.927], [10.461, 4.243, 9.008], [4.565, 14.133, 1.222], [11.14, 9.725, 5.896], [7.986, 2.782, 4.799], [2.195, 2.656, 2.118], [6.262, 11.011, 11.949], [8.818, 9.272, 2.794], [7.378, 0.592, 10.486], [5.605, 13.928, 13.655], [4.069, 14.389, 11.752], [4.328, 3.302, 13.466], [13.54, 11.574, 12.362], [8.495, 1.986, 11.992], [14.219, 2.66, 9.022], [1.206, 0.04, 11.999], [13.144, 13.987, 12.298], [10.386, 8.196, 8.679], [9.192, 11.697, 9.14], [11.237, 8.408, 13.983], [2.237, 5.801, 8.201], [5.492, 12.606, 8.583], [0.54, 11.107, 4.855], [6.544, 8.7, 9.219], [12.887, 2.64, 12.018], [1.566, 2.368, 5.888], [6.508, 5.995, 3.225], [6.367, 5.375, 7.341], [0.474, 8.861, 1.431], [9.927, 12.679, 13.169], [6.473, 6.638, 13.908], [2.106, 13.817, 8.2], [2.79, 6.581, 12.301], [9.958, 4.92, 12.849], [2.552, 11.013, 10.565], [3.612, 8.824, 12.934], [10.928, 2.188, 1.051], [1.307, 7.162, 4.794], [11.912, 11.225, 2.232], [7.757, 1.754, 6.943], [5.904, 5.122, 10.484], [4.16, 4.031, 4.704]], "Sn": [[13.212, 2.306, 2.22], [6.868, 7.933, 6.745], [3.441, 6.168, 5.986], [10.679, 2.316, 10.675], [3.633, 4.229, 9.628], [10.112, 0.738, 7.035], [11.187, 4.896, 4.559], [8.164, 12.653, 11.281], [12.124, 10.527, 9.903], [14.251, 0.544, 7.244]]}}, "run_times": ["melt and quench on a learned NEP in LAMMPS, and an anneal on PET-MAD-S 1.6, 6 runs (100 atoms): 1,417 to 1,509 s each on 4 vCPUs (AMD EPYC).", "r²SCAN+rVV10 relaxation in VASP, 6 runs (100 atoms): 482 to 1,721 s each on 16 vCPUs (AMD EPYC).", "r²SCAN response to a field in VASP, 4 runs (100 atoms): 2,446 to 4,049 s each on 16 vCPUs (AMD EPYC, Intel Xeon).", "r²SCAN+rVV10 force constants in VASP, 4 runs (100 atoms): 535 to 815 s each on 16 vCPUs (AMD EPYC).", "r²SCAN+rVV10 elastic constants in VASP, 6 runs (100 atoms): 649 to 1,700 s each on 16 vCPUs (AMD EPYC, Intel Xeon).", "HSE06 levels in VASP, 4 runs (100 atoms): 171 to 247 s each on 16 vCPUs (AMD EPYC).", "r²SCAN optical spectrum in VASP, 4 runs (100 atoms): 463 to 686 s each on 16 vCPUs (AMD EPYC, Intel Xeon)."]}